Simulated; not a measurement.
{"formula": "GdAg2Si2", "space_group": "I4/mmm", "property": "surface energy and work function", "of": {"face": "(0 0 1)", "termination": "half a plane of Ag, with Si at 1.54 Å beneath it as cut"}, "method": {"name": "r²SCAN on a slab", "program": "dft", "known_error": "In our r²SCAN tests on four faces of Fe and Ni, work functions were 0.25 to 1.0 eV too low, and Fe's mean surface energy matched measurement; other magnets' are untested."}, "notes": ["The slab was started in the crystal's magnetic order, and no other was tried at the face.", "The surface stress is rough: in our test on one face of a metal, it went from 0.8 to 1.9 N/m with the mesh and the thickness.", "The moments are sizes, for each element's outermost atoms, however deep those lie. Each is within a sphere whose radius is about 0.4 of its atom's shortest bond, so a change in that bond at the face changes the value by that alone.", "The cut leaves half of one plane on each side, and a face that ends in a whole plane can have very different values.", "The cut breaks 23.1 Ag–Si (2.59 Å), 23.1 Gd–Ag (3.39 Å) and 11.6 Ag–Ag (2.94 Å) bonds per nm², for the two new faces together.", "The slab is bare and stoichiometric. A learned potential (PET-OMat, with Tb for Gd) chose its cut and starting positions, from which r²SCAN relaxed it. A reconstruction may have been missed, and no other thickness was tried.", "The remaining notes are on the crystal's structure and ground state.", "r²SCAN can choose the wrong magnetic order in a metal."], "structure": {"cell": {"a": 4.16, "c": 10.731}, "sites": [["Gd", "2a", 0, 0, 0], ["Ag", "4d", 0, 0.5, 0.25], ["Si", "4e", 0, 0, 0.3932]], "relaxed_in": "r²SCAN", "starting_structure": "a calculated one from the Materials Project", "slab": {"atoms": 20, "thickness_A": 10.7, "surface_cell": {"a": 4.16, "b": 8.32, "gamma": 90.0}}}, "values": {"surface_energy_J_per_m2": 1.33, "work_function_eV": 3.77, "tensile_surface_stress_averaged_over_directions_N_per_m": 0.1, "outer_atoms_move_out_from_slab_middle_A": {"Ag": {"least": -0.39, "greatest": -0.28}}, "moment_within_spheres_of_topmost_atoms_μB": {"Gd": 7.1}, "their_moment_within_spheres_in_the_crystal_μB": {"Gd": 7.1}}, "ground_state": {"method": "r²SCAN", "program": "dft", "energy_above_hull_meV_per_atom": 0, "magnetic_order": "antiferromagnetic"}, "notes_on_the_results": {"notes": ["Another cut of this face gives 1.31 J/m², as the mean of its two sides."]}, "run_times": {"this_property": ["The learned potential PET-OMat, first guess at the structure, which DFT may not use (10 atoms): 8 s on 4 vCPUs (AMD EPYC).", "The learned potential PET-OMat, screening and relaxations of candidate slabs, 3 runs (at most 96 atoms): from 33 s (1 face) to 3.1 min (12 faces) on 16 vCPUs, summing to 4.4 min.", "r²SCAN relaxation in a fixed cell, 5 runs (spin-polarised, cell with vacuum): from 52 s (20 atoms, 45 k-points, 4 steps) to 3.3 min (40 atoms, 30 k-points, 4 steps) on 16 vCPUs, summing to 8.7 min.", "r²SCAN single point, 9 runs (spin-polarised): from 36 s (10 atoms, 1,183 k-points) to 5.4 min (20 atoms, 567 k-points) on 16 vCPUs (Intel Xeon), summing to 21 min.", "Together these used 9.0 vCPU-hours.", "These runs were for 5 cuts of its faces together."]}}